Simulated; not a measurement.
{"formula": "ScMn6In6", "space_group": "Immm", "property": "electric field gradients and quadrupole couplings", "method": {"name": "r²SCAN", "program": "dft", "known_error": "In our tests on 74 crystals, none a known magnet or with a U, 83 quadrupole couplings lay typically 10% from the measured ones, but small ones can be far off, and in four salts with nearly degenerate d orbitals Fe's Mössbauer splittings were mostly 1.6 to 3 times too large."}, "notes": ["The gradients are for atoms at rest. Vzz is the tensor's principal value of largest size. A coupling is the size of eQVzz/h, for the isotope's tabulated quadrupole moment Q (Stone, IAEA, INDC(NDS)-0833, 2021). A site's number counts its element's sites in the structure's order.", "Spin–orbit coupling is left out, which can move the gradients at and beside In. In our tests it moved some heavy elements' by next to nothing, and Bi's in Bi₂Se₃ by over half.", "The gradients are those of the magnetic state, whose order, uneven filling of the orbitals or slight distortion can give a site a gradient or an asymmetry that the structure's symmetry forbids. Where it makes a site's atoms differ, the largest is given. An NQR line leaves out the hyperfine field of that order, which would split it.", "The remaining notes are on the crystal's structure and ground state.", "A non-collinear magnetic order, of which none was calculated, may be lower.", "r²SCAN can give a metal moments that are too large, or that the real one lacks, and can choose the wrong order.", "r²SCAN's large moments on Mn made several metals' volumes over 5% too large in our tests."], "caution": "Some of these results are doubtful; see the notes after them.", "structure": {"cell": {"a": 5.586, "b": 9.444, "c": 9.582}, "sites": [["Sc", "2a", 0, 0, 0], ["Mn", "4h", 0, 0.2575, 0.5], ["Mn", "8k", 0.25, 0.25, 0.25], ["In", "4g", 0, 0.3234, 0], ["In", "4i", 0, 0, 0.336], ["In", "4j", 0.5, 0, 0.1678]], "relaxed_in": "r²SCAN", "starting_structure": "a guess, made by putting other elements into a known structure and scaling its cell"}, "values": {"sites": {"Sc": {"Vzz_1e21_V_per_m2": -0.55, "asymmetry": 0.01, "isotope": "45Sc", "quadrupole_coupling_size_MHz": 2.91, "highest_NQR_line_MHz": 0.623}, "Mn1": {"Vzz_1e21_V_per_m2": -3.91, "asymmetry": 0.06, "isotope": "55Mn", "quadrupole_coupling_size_MHz": 31.2, "highest_NQR_line_MHz": 9.35}, "Mn2": {"Vzz_1e21_V_per_m2": -4.08, "asymmetry": 0.34, "isotope": "55Mn", "quadrupole_coupling_size_MHz": 32.5, "highest_NQR_line_MHz": 9.55}, "In1": {"Vzz_1e21_V_per_m2": 15.4, "asymmetry": 0.14, "Vzz_axis": "along b (towards a neighbouring Sc)", "isotope": "115In", "quadrupole_coupling_size_MHz": 287, "highest_NQR_line_MHz": 47.8}, "In2": {"Vzz_1e21_V_per_m2": -17.7, "asymmetry": 0.71, "Vzz_axis": "along b", "isotope": "115In", "quadrupole_coupling_size_MHz": 331, "highest_NQR_line_MHz": 52.8}, "In3": {"Vzz_1e21_V_per_m2": 14.0, "asymmetry": 0.98, "isotope": "115In", "quadrupole_coupling_size_MHz": 261, "highest_NQR_line_MHz": 40.0}}}, "ground_state": {"method": "r²SCAN", "program": "dft", "energy_above_hull_meV_per_atom": 21, "magnetic_order": "antiferromagnetic"}, "notes_on_the_results": {"notes": ["By Löwdin's projections, In1's p orbital along the axis of Vzz holds 0.70 electrons, and the two across it 0.92 each on average; In2's p orbital along the axis of Vzz holds 1.05 electrons, and the two across it 0.71 each on average; In3's p orbital along the axis of Vzz holds 0.72 electrons, and the two across it 0.98 each on average. These counts move charge from anions to cations, so they compare only between sites with like neighbours, and to about 0.03 electron. In our tests such counts followed large changes of a gradient, but not always those of about 10%.", "At Sc, Mn1 and Mn2, a coarser mesh of k-points may change the gradient by up to a quarter, or by 0.04 × 10²¹ V/m² where it is small.", "Where the asymmetry is near 1, Vzz's sign and axis say little."]}, "run_times": {"this_property": ["r²SCAN single point with electric field gradients, 2 runs (26 atoms, spin-polarised): 77 s (108 k-points) and 1.8 min (192 k-points) on 16 vCPUs (AMD EPYC).", "r²SCAN single point (26 atoms, 180 k-points, spin-polarised): 3.0 min on 16 vCPUs (AMD EPYC).", "Together these used 98 vCPU-minutes."]}}